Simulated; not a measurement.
{"formula": "NaCu(IO3)3", "space_group": "P-1", "property": "magnetic ordering temperature, exchange couplings and magnons", "method": {"name": "r²SCAN fit to collinear orders' energies, with a classical Monte Carlo", "program": "The DFT code and UppASD 6.0.2", "known_error": "Our tests had too few crystals with such spins to give its error."}, "notes": ["The couplings are from the energies of collinear orders, with the relaxed crystal held. 22 runs were made, in cells of up to 56 atoms. The k-meshes have 12 to 36 points.", "This fit gave KCuF₃ five times its measured temperature, so with spins on Cu its temperatures may be far too high.", "The Curie–Weiss temperature is much rougher than an ordering temperature, and can have the wrong sign where couplings compete.", "A coupling's neighbours are the number of such pairs that an atom of its first site has, on average.", "With the same couplings, quantum spins S would have mean-field and Curie–Weiss temperatures (S + 1)/S times as large as these classical ones.", "An element's sites are numbered as they come in the structure.", "The values leave out spin–orbit coupling.", "The remaining notes are on the crystal's structure and ground state.", "r²SCAN can choose the wrong magnetic order, or give one to a crystal that really has none."], "caution": "Some of these results are doubtful; see the notes after them.", "structure": {"cell": {"a": 7.288, "b": 7.725, "c": 8.234, "alpha": 70.19, "beta": 73.09, "gamma": 81.11}, "sites": [["Na", "2i", 0.306, 0.2078, 0.137], ["Cu", "1a", 0, 0, 0], ["Cu", "1b", 0, 0, 0.5], ["I", "2i", 0.2341, 0.6372, 0.7945], ["I", "2i", 0.267, 0.7305, 0.2386], ["I", "2i", 0.2995, 0.2173, 0.5934], ["O", "2i", 0.0554, 0.8303, 0.7941], ["O", "2i", 0.0983, 0.2116, 0.7914], ["O", "2i", 0.1542, 0.1998, 0.4511], ["O", "2i", 0.2232, 0.5416, 0.0307], ["O", "2i", 0.241, 0.8637, 0.3942], ["O", "2i", 0.2523, 0.935, 0.0449], ["O", "2i", 0.3033, 0.4624, 0.5116], ["O", "2i", 0.4507, 0.7644, 0.7123], ["O", "2i", 0.4733, 0.2934, 0.8215]], "relaxed_in": "r²SCAN", "starting_structure": "a calculated one from the Materials Project"}, "values": {"curie_temperature_K": 1.3, "mean_field_temperature_K": 2.9, "curie_weiss_temperature_K": -2.4, "model_keeps_the_order": true, "magnon_bandwidth_meV": 1.9, "mean_spins_with_what_they_induce_μB": {"Cu1": 1.0, "Cu2": 1.0}, "chief_couplings": [{"pair": "Cu1–Cu2", "distance_Å": 4.12, "neighbours": 2, "spins": "opposed", "J_meV": -0.32}, {"pair": "Cu1–Cu2", "distance_Å": 7.42, "neighbours": 2, "spins": "opposed", "J_meV": -0.02}, {"pair": "Cu1–Cu1", "distance_Å": 7.29, "neighbours": 2, "spins": "parallel", "J_meV": 0.06}]}, "ground_state": {"method": "r²SCAN", "program": "dft", "energy_above_hull_meV_per_atom": 0, "magnetic_order": "ferrimagnetic"}, "notes_on_the_results": {"notes": ["They are fitted to E = −Σ J e·e over pairs of unit vectors, so a positive J favours parallel spins. There are 7 couplings, out to 7.7 Å, which take in those of longer bonds. Of the couplings, 4 are too small to tell from none, and taken as none. The fit misses the energies by 0.03 meV per spin, where those energies span 0.77 meV per spin. So large a misfit could hide weak couplings that matter, so the results are rough.", "All of one atom's couplings add up to: Cu1 +0.81, Cu2 +0.68 meV. In such a sum each counts as positive where it favours this order. In the model, parallel spins lie 0.68 meV per spin above this order, with the structure held.", "In the model this order is stable against every small turn, so no spiral, canting or other order lies lower.", "The magnons are from linear spin-wave theory without anisotropy, and long waves travel at 0.85 km/s in the fastest direction and 0.36 in the slowest.", "The remaining notes are on the crystal's structure and ground state.", "Its opposed Cu moments are equal, as in an antiferromagnet, and it counts as ferrimagnetic only because no symmetry relates their sites.", "Without a U, the gap in r²SCAN of a compound with moments on an open d shell can be several times too narrow."]}, "run_times": {"this_property": ["r²SCAN single point, 22 runs (spin-polarised): from 17 s (28 atoms, 36 k-points) to 40 s (56 atoms, 18 k-points) on 16 vCPUs (AMD EPYC), summing to 10 min.", "UppASD, classical Heisenberg Monte Carlo temperature scan with the model's ground state and spin waves (2 spins and 5 couplings per cell, supercells of some thousands of spins): 29 s on 16 vCPUs (Intel Xeon).", "Together these used 2.8 vCPU-hours."]}}